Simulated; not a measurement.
{"formula": "CrVTe4", "space_group": "C2/m", "property": "magnetic moments under pressure", "method": {"name": "r²SCAN+rVV10, from cells of slightly less and more volume with the shape and atoms relaxed, at 0 K", "program": "dft", "known_error": "In our tests of r²SCAN on three strongly magnetic metals, the net moment's fall with pressure was within 12% of the measured one in two of them, but three times too small in YFe₂, and in 29 crystals whose d ln m/d ln V was 1 or more, another meta-GGA found no magnetic order in half, and typically differed by a factor of two in the rest."}, "notes": ["Its molecules, chains or layers are only weakly bound to one another, so the modulus, and any slope per GPa, is rough.", "The values leave out spin–orbit coupling.", "The remaining notes are on the crystal's structure and ground state.", "r²SCAN+rVV10 can give a metal moments that are too large, or that the real one lacks, and can choose the wrong order."], "values": {"log_moment_slope_with_log_volume": 0.48, "hydrostatic_bulk_modulus_GPa": 37.5}, "structure": {"cell": {"a": 14.235, "b": 3.72, "c": 6.675, "beta": 118.46}, "sites": [["Cr", "2a", 0, 0, 0], ["V", "2d", 0, 0.5, 0.5], ["Te", "4i", 0.1275, 0, 0.4582], ["Te", "4i", 0.3729, 0, 0.0402]], "relaxed_in": "r²SCAN+rVV10", "starting_structure": "a calculated one from the Alexandria database"}, "ground_state": {"method": "r²SCAN+rVV10", "program": "dft", "energy_above_hull_meV_per_atom": 64, "magnetic_order": "ferromagnetic"}, "notes_on_the_results": {"notes": ["With 2% less and more volume (steps of 0.02 in ln V), and the shape and atoms relaxed, in the same magnetic order, the pressure changes by +0.80 and −0.70 GPa, which is a bulk modulus of 37.5 GPa. Each 1% of volume changes a by 0.46%, b by 0.22% and c by 0.21%, and the angles too.", "The integral of the spin density's size, which is 1.03 μB per atom, changes by −0.99% when squeezed and by +0.92% when stretched, so d ln m/d ln V is 0.48. The net moment changes by −0.005 and +0.004 μB per formula unit."]}, "run_times": {"this_property": ["r²SCAN+rVV10 relaxation in a fixed cell, 9 runs (6 atoms, 648 k-points, spin-polarised): from 27 s (1 step) to 62 s (3 steps) on 16 vCPUs (Intel Xeon), summing to 6.9 min."]}}